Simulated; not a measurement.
{"film": "Pt", "face": "Pt(111)", "precursor": "Pt(MeCp)(CH3)3", "co_reactants": ["chd"], "abbreviations": {"MeCpH": "1-methylcyclopentadiene, C6H8", "MeCp": "methylcyclopentadienyl, C6H7", "chd": "1,3-cyclohexadiene, C6H8", "C6H6": "benzene, C6H6"}, "about": "A calculated cycle of thermal atomic layer deposition (ALD), in growth on one face of the film itself, so it says nothing of nucleation on another material. Its values are calculated, and use a measurement only where they say so. The precursor and the process may never have been tried, and volatility wasn't calculated. * marks an adsorbed species, (g) a gas and (s) a solid. Formulas show which atoms are joined, and no multiple bonds.", "caveat": "In rev-vdW-DF2's tests of this slab with Cl, CO and an adatom, a finer k-mesh than the energies' moved an energy of adsorption by up to 0.02 eV (1.5%), a wider cell (where the site was the same) by 0.03 eV (1.7%), and more held layers by 0.04 eV (2.7%), where the percentages are of those energies' mean size.", "series": ["Thermal ALD on Pt(111) with chd, in which the metal's precursor changes", "Thermal ALD on Pt(111) from Pt(MeCp)(CH3)3, in which the co-reactant changes", "Thermal ALD from Pt(MeCp)(CH3)3 and chd, in which the film or its face changes"], "conditions": "Pt(MeCp)(CH3)3 at 10 Pa for 2 s, then chd at 100 Pa for 10 s, each followed by 5 s in vacuum.", "method": {"slab": "The slab was cut from the crystal at rev-vdW-DF2's lattice (a = 3.954 Å), and is 6.8 Å thick, with its lowest 50% of atoms held.", "dft": "Plane-wave PAW DFT in our DFT code. Each adsorbed fragment and each step was calculated alone on a slab about 11 to 14 Å wide. Learned potentials proposed poses and paths, and rev-vdW-DF2 gave the structures and the adsorbates' harmonic vibrations. r²SCAN+rVV10, optB88-vdW and RPBE are single points on those. optB88-vdW is close kin to rev-vdW-DF2, so their agreement shows little. RPBE has no dispersion, and can leave a molecule unbound on those structures, which acts as a false barrier to its landing, so its kinetics means little for bulky precursors.", "network": "The steps were listed by rule: the loss of each ligand, the scissions of small fragments, chosen transfers of H and of ligands, and the ways to volatile products. A step outside that list may be faster. A metal complex or silane that any of our cycles doses is taken only in the pose in which it lands, even where a step makes it on the face. Some have a form that is lower by 0.2 to about 2 eV, so such a step can be far too slow. A larger ligand breaks down only by the one or two routes that a rough search with the learned potential PET-MAD found easiest, and takes H in one order. That choice matters: for one Ru precursor, adding other cycles' carbon fragments cut the growth 7 to 600 times, and the precursor's own deposition thousands of times.", "rates": "Harmonic transition-state theory, on the adsorbates' own modes less a saddle's lowest, with those under 50 cm⁻¹ raised to that, and ideal gases with their full entropy. There's no tunnelling, and equivalent paths count once. Diffusion and a molecule's landing in its adsorbed state are assumed to have no barrier. An atom joins or leaves a solid, with no barrier, as a bare adatom. On a flat face a lone one usually lies well above the solid, so the last ligand may leave more easily at a real step or island. A metal atom can also do so with one of the face's O, as at a kink, and in a further run with one halogen. Either can give etching, which may or may not be real. Where DFT's layers of a compound film's own elements, or of Al or Zn, gather into islands, atoms also pass straight between those and the solids, which can speed etching as well as growth, though a step's values are a lone adatom's. Other atoms first have to leave theirs.", "simulation": "Our own mean-field rate equations, with 15 sites a nm² and nothing fitted to measurements, ran from the clean face for up to 100 cycles. Residues can go on building up for thousands, so even a growth that isn't marked as still changing may later fall, or stop. By-products never return, one with a metal, Si or B but no C or H leaves no faster than its vapour pressure in that functional allows (where it isn't also a reactant, and the calculated solids and 100 Pa of O2 can make it up; RPBE's is often many powers of ten above the others', and can give false etching), and the face keeps its structure. In a cycle, residues stay on top and block the face, and a solid that their chemical potentials favour is only noted. The precursor was also run by itself, on the steps that all its cycles on this face share, and once more with its metal's carbides, nitrides, oxides and phosphides free to grow and one atomic layer of the film within reach. Any carbon of its own can also become graphite, with no barrier, in a third such run, and in no other. In those three its own O, and its N except on a nitride, are crowded as its other fragments are. No other solid has a surface of its own, so the model can miss the growth of an oxide that ends a real window. The cycles ended sooner only where they repeated exactly, or were very slow to integrate. Any others are marked as still changing if their deposit varied by over 5% plus 0.005 atoms a nm² in the last 30, unless they swing. A swing's mean can depend on the time steps. Bare foreign adatoms that are under 1e-20 a site name no solid, unless the face also holds islands of them, or bare carbon chains.", "crowding": "A fragment's binding weakens as in DFT's layers of it, or of one with the same two or more atoms other than H, and steeply beyond the densest, which a small cell can make too sharp for a large ligand. Any other, and NH3, is raised by the layer's spreading pressure times its van der Waals footprint, and if it's volatile by at most its binding. Any attraction in DFT's layers is left out, unless single atoms gather into islands. A gas with a calculated vapour pressure counts as volatile above 1e-4 Pa, a sharp switch that can itself start or stop the growth. Only this cycle's own layers lend their curves, so another cycle on this face may crowd the same fragment differently. A molecule that may lie on top of the layer takes almost no room, so one that evaporates slowly can pile up past a layer. A metal complex's saddle is raised as its reactants are, and any other by the mean of its two sides. There are no hydrogen bonds between unlike species, so NH3 and H2O are hindered too much. In 5678 of our rev-vdW-DF2 calculations of a fragment or a saddle in a layer of another, made after this rule was chosen, the mean rise was 0.52 eV, and 0.80 eV by this rule, whose mean error was 0.50 eV (77% of the rises' mean size). 40% of those layers were of O, CO, Cl or F, and 75% on pure metals. A full layer can jam, since a step's products need their whole size in it, which can give a false lack of growth. Growth can be very sensitive to those sizes: making one residue 7% smaller cut one cycle's a hundredfold, and giving fragments that differ only in H their own sizes, in place of one, moved some onsets by over 200 K, in several functionals alike. The model also assumes that H crowds only H, that bare metal atoms crowd only each other, that a co-reactant's own O, N, halogen, Si, B, Al or Zn species crowd only each other (but for O beside a halide or oxide precursor), and that all the rest crowd each other. In DFT's layers those groups do crowd each other. The assumption stands in for a real layer's defects and for reactions on top of it, so the groups' amounts can add up to more than a real face holds. One further run has a single group. Where a layer was calculated in two cells, and its lone fragment binds more strongly in the wider one than in the narrower, that gain is left out, as is any smaller repulsion."}, "checks_against_measurements": ["This model missed our pass mark against published processes (70% of each outcome right, and temperatures within 50 K, better than guessing their median and 75% in order). So did an earlier version, whose cases guided its changes. It ran at its own doses, on flat faces, and is fitted to no case, but wasn't built blind to any. Growth counted, self-limited or not, at any temperature that the paper tried, unless one foreign solid stayed favoured. The figures are rev-vdW-DF2's. Its new cases are too few for a pass. Of 6 processes that grew the metal, it grew it in 3, but all of those are just old cases with one more dose. In 6 that grew an oxide or a nitride, it grew no metal, but nothing else either. For 7 precursors, its temperatures of decomposition were a mean 219 K from the published ones (42% of the absolute temperature; +162 K with its sign), or 120 K (23%; +40 K) if their carbon can become graphite, against 85 K for guessing their median. Many of the published ones are only upper bounds, and one is disputed. On the old cases, which are no test of the changes, it grew the metal in 19 of the 24 that did (RPBE in 4, and rev-vdW-DF2 in 2 if every adsorbate crowds every other), and wrongly in 3 of the 11 that didn't. It was off by 78 K (16%; +58 K) in 18 lowest reported temperatures of growth, against 47 K for guessing, and by 267 K (50%; +255 K) in 8 of decomposition, or 126 K (24%; +37 K) with graphite, against 86 K. Temperatures outside 50 to 650 °C count as those ends, and without graphite 9 of the 15 precursors didn't decompose below 650 °C. Most of the processes that grew the metal burn the ligands of Ru, Rh or Ir, and none confirms the model's growth from a chloride, or of a silicide or an aluminide.", "The model also missed our pass mark on published processes for Co, Cu, Ni, Pt, W and four nitrides, with no silicide or aluminide among them. They were listed beforehand, but the model was then changed after runs on closely related cycles, and a few weren't calculated. In rev-vdW-DF2 it grew the metal in 13 of 15 that did (7 if every adsorbate crowds every other, and 4 in RPBE), though two of those were only a Cu precursor's own decomposition. The count stayed at 13 until more of nitrogen's steps were added, which made it 14, but that came after these results had been seen, so the gain is no test. It grew the metal in just 2 of 12 more that had been set aside as poorer tests. It grew a conducting nitride in 2 of 10 that did, and only from 450 °C. Of 28 that gave an oxide, another nitride or nothing, it wrongly grew the conductor in 11 (4 with that crowding), and nothing in 14. With O₂ or O₃ as the only co-reactant, all 12 processes of Co, Cu, Ni and W really gave oxides, but it gave the metal in 7. It was off by a mean 122 K (23% of the absolute temperature; +89 K with its sign) in 11 lowest reported temperatures of growth, most of all on the nitrides, against 79 K for guessing their median. In 11 temperatures of decomposition, many only bounds and none on Cu or Ni, it was off by 264 K (51%; +264 K), or 135 K (26%; +84 K) with graphite, against 66 K. Those figures count as 650 °C the 2 that didn't grow below that, and the 7 that didn't decompose (1 with graphite).", "Against the tabulated enthalpies of 26 whole reactions of 12 precursors (halides, carbonyls and RuO₄), for each molecule of precursor, the mean absolute error was 1.57 eV (47% of the mean size) in rev-vdW-DF2, 1.59 (47%) in r²SCAN+rVV10, 1.94 (57%) in optB88-vdW and 1.76 (52%) in RPBE. Every one was too far uphill in every method, so the methods' spread doesn't show this error. VASP repeated three of them in all but RPBE, and was a further 0.05 to 0.36 eV uphill (2% to 13% of the error). In rev-vdW-DF2, 93 differences between them of over 0.3 eV (5.1 on average) were 15% off, and 95% had the right sign. So rev-vdW-DF2 missed our pass mark (0.5 eV and 15%). For 3 that burn two precursors' ligands, the mean absolute error was 5.53 eV (8.9% of the mean size) in rev-vdW-DF2, 4.46 (7.1%) in r²SCAN+rVV10, 5.67 (9.1%) in optB88-vdW and 4.88 (7.8%) in RPBE. So rev-vdW-DF2 missed our pass mark (the same).", "Against 15 barriers of small molecules on Ru, Rh, Ir and NiAl, derived from measurements (three are those of functionals that match molecular beams, one of them RPBE), the mean absolute error was 0.41 eV (46% of the mean size) in rev-vdW-DF2, 0.50 (55%) in r²SCAN+rVV10, 0.35 (39%) in optB88-vdW and 0.16 (18%) in RPBE. On average rev-vdW-DF2 put the 7 from the gas 0.56 eV (77%) too low, the 5 splittings on the surface 0.29 eV (31%) too low and the 3 recombinations 0.28 eV (22%) too high. In rev-vdW-DF2, 29 differences between them of over 0.2 eV (0.87 on average) were 58% off, and 86% had the right sign. So rev-vdW-DF2 missed our pass mark (0.2 eV and 25%, with differences under 50% off and 85% right in sign). RPBE met it. Trends between faces are barely tested. No measured case had a halogen, a precursor or a large ligand, or was on Mo or a silicide.", "Against 9 binding energies of H, O and small molecules on Ru, Rh and Ir, derived from measurements, the mean absolute error was 0.33 eV (29% of the mean size) in rev-vdW-DF2, 0.49 (43%) in r²SCAN+rVV10, 0.33 (29%) in optB88-vdW and 0.29 (25%) in RPBE. In rev-vdW-DF2, all of them were too strong. RPBE's error is mostly that of NH₃ and two alkanes, which it binds too weakly or not at all. In rev-vdW-DF2, 7 differences between them of over 0.2 eV (0.61 on average) were 25% off, and 100% had the right sign. So rev-vdW-DF2 missed our pass mark (0.2 eV and 25%, with differences under 50% off and 85% right in sign). Trends between faces are barely tested. No measured case had a halogen, a precursor or a large ligand, or was on Mo or a compound."], "this_network": {"fragments": 70, "steps": {"with a saddle": 87, "with no saddle on their lowest proposed path": 4, "with an estimated top": 3}, "layers": 7}, "how_steps_are_given": "Each functional's list is the reaction energy and the barrier (electronic, in eV), and log10 of the rate constant per second at 200, 300 and 400 °C. All are for the bare face, and count from reactants that lie apart, so crowding changes them. A rate is the constant times each reactant's coverage, and a landing's is for one site at its dose's pressure. The bonds and the prefactor are rev-vdW-DF2's, and the prefactor goes with the electronic barrier at 300 °C. The lists of fastest steps rank only scissions, chosen transfers and desorption, and not additions or most other reverse steps, which may be faster.", "cycle": {"simulation": "rev-vdW-DF2's at 150 °C", "outcome": "self-limited growth, with solid C favoured", "its last cycle's balance for each Pt atom, to two figures, without traces but with side reactions, which an endless supply of gas can make huge": "Pt(MeCp)(CH3)3(g) + 1.1e+07 chd(g) → Pt(s) + 1.5 cyclo[CH2CH2CH2CH2CHCH](g) + 0.94 MeCpH(g) + 1.1e+07 C6H6(g) + 0.12 C2H4(g) + 1.1e+07 H2(g) + 2.7 CH4(g)", "route": "One closed route along that cycle's net flows, for one unit of Pt. Others run beside it, so its net reaction needn't be the balance.", "net": {"reaction": "Pt(MeCp)(CH3)3(g) + 4 chd(g) → Pt(s) + MeCpH(g) + 4 C6H6(g) + 2 H2(g) + 3 CH4(g)", "electronic energy, and free energy at 200, 300 and 400 °C with each gas at 1 bar, in eV": {"rev-vdW-DF2": [-4.07, -7.43, -8.0, -8.58], "r²SCAN+rVV10": [-4.0, -7.35, -7.93, -8.51], "optB88-vdW": [-4.2, -7.55, -8.13, -8.71], "RPBE": [-4.66, -8.02, -8.59, -9.17]}, "agreement": "The functionals agree on the sign at 300 °C, where they differ by up to 0.66 eV, or 8% of its mean size.", "by_other_methods": {"about": "Enthalpy at 298 K, partly from measurement. The gases and the solid's free atoms are in each method, in Gaussians, with rev-vdW-DF2's vibrations. The atoms condense by their elements' measured enthalpies of sublimation (CRC Handbook, 2000), and a compound forms from its elements in rev-vdW-DF2. It has no spin–orbit coupling, whose lowering of a heavy atom would put deposition further downhill. No rate or simulation uses it. Against the tabulated enthalpies of 12 reductions of gaseous halides and oxides by H₂, the mean absolute error was 0.46 eV (20% of the mean size) in ωB97M-V, 0.55 (23%) in ωB97M(2) and 0.35 (15%) in CCSD(T). So ωB97M-V missed our pass mark (0.5 eV and 15%). On the 26 reactions by which the slabs' methods were checked, the mean absolute error was 0.72 eV (21% of the mean size) in ωB97M-V, 0.85 (25%) in ωB97M(2) and 0.32 (9.4%) in CCSD(T). On the 3 that burn ligands, the mean absolute error was 1.68 eV (2.7% of the mean size) in ωB97M-V, 1.68 (2.7%) in ωB97M(2) and 0.32 (2.1%) in CCSD(T) (on the 1 that gave a value). No scored case had Rh or Ir.", "enthalpy_at_25_°C_eV": {"CCSD(T)": -4.16, "ωB97M-V": -4.68, "ωB97M(2)": -4.17}}}, "doses": [{"dose": "Pt(MeCp)(CH3)3", "sum": "Pt(MeCp)(CH3)3(g) → Pt(s) + cyclo[C(CH2)CHCHCHCH]* + 2 H2(g) + CH4(g) + 2 CH*", "steps": [{"step": "Pt(MeCp)(CH3)3(g) → Pt(MeCp)(CH3)3*", "rev-vdW-DF2": [-1.46, 0.0, 3.7, 3.6, 3.6], "r²SCAN+rVV10": [-1.87, 0.0, 3.7, 3.6, 3.6], "optB88-vdW": [-1.49, 0.0, 3.7, 3.6, 3.6], "RPBE": [0.25, 0.25, -5.0, -4.4, -4.0]}, {"step": "Pt(MeCp)(CH3)3* → Pt(CH3)3* + (MeCp)*", "rev-vdW-DF2": [-2.26, 0.48, 8.1, 8.9, 9.5], "r²SCAN+rVV10": [-2.55, 0.44, 8.6, 9.3, 9.8], "optB88-vdW": [-2.19, 0.44, 8.6, 9.3, 9.8], "RPBE": [-1.66, 6.4, 7.5, 8.3], "bonds_at_the_saddle": "Pt–C 3.25 Å", "log10_prefactor": 13.1}, {"step": "(MeCp)* → cyclo[C(CH2)CHCHCHCH]* + H*", "rev-vdW-DF2": [-0.33, 0.77, 6.5, 7.7, 8.6], "r²SCAN+rVV10": [-0.47, 0.73, 6.9, 8.0, 8.8], "optB88-vdW": [-0.24, 0.86, 5.5, 6.9, 7.9], "RPBE": [-0.11, 0.94, 4.6, 6.1, 7.2], "bonds_at_the_saddle": "C–H 1.46 Å", "log10_prefactor": 14.4}, {"step": "Pt(CH3)3* → Pt(CH3)2* + CH3*", "rev-vdW-DF2": [-0.18, 0.66, 6.1, 7.2, 8.0], "r²SCAN+rVV10": [-0.26, 0.62, 6.6, 7.6, 8.3], "optB88-vdW": [-0.16, 0.71, 5.6, 6.8, 7.7], "RPBE": [-0.17, 0.88, 3.8, 5.3, 6.4], "bonds_at_the_saddle": "Pt–C 2.17 Å", "log10_prefactor": 13.0}, {"step": "Pt(CH3)2* → Pt(CH3)* + CH3*", "note": "Its lowest proposed path had no saddle. Any further barrier is the height of a pose on that path over the lowest one.", "rev-vdW-DF2": [-0.04, 0.41, 8.5, 9.1, 9.6], "r²SCAN+rVV10": [-0.14, 0.34, 9.2, 9.8, 10.2], "optB88-vdW": [-0.01, 0.45, 8.0, 8.8, 9.3], "RPBE": [0.06, 0.61, 6.4, 7.4, 8.2], "log10_prefactor": 12.8}, {"step": "CH3* → CH2* + H*", "times": "2", "rev-vdW-DF2": [0.09, 0.7, 5.6, 6.7, 7.5], "r²SCAN+rVV10": [-0.02, 0.63, 6.4, 7.3, 8.0], "optB88-vdW": [0.22, 0.83, 4.2, 5.6, 6.5], "RPBE": [0.28, 0.88, 3.7, 5.2, 6.2], "bonds_at_the_saddle": "C–H 1.54 Å", "log10_prefactor": 12.9}, {"step": "CH2* → CH* + H*", "times": "2", "rev-vdW-DF2": [-0.62, 0.18, 12.1, 12.3, 12.4], "r²SCAN+rVV10": [-0.77, 0.08, 13.0, 13.1, 13.1], "optB88-vdW": [-0.5, 0.28, 11.0, 11.3, 11.6], "RPBE": [-0.52, 0.27, 11.2, 11.5, 11.7], "bonds_at_the_saddle": "C–H 1.35 Å", "log10_prefactor": 13.9}, {"step": "Pt(CH3)* + H* → Pt* + CH4*", "note": "Its top is the highest of several saddles.", "rev-vdW-DF2": [0.35, 0.47, 7.8, 8.8, 9.5], "r²SCAN+rVV10": [0.49, 0.62, 6.2, 7.5, 8.4], "optB88-vdW": [0.21, 0.42, 8.3, 9.2, 9.9], "RPBE": [0.16, 0.35, 9.1, 9.8, 10.4], "bonds_at_the_saddle": "Pt–C 2.13 Å, C–H 1.56 Å", "log10_prefactor": 12.9}, {"step": "CH4* → CH4(g)", "rev-vdW-DF2": [0.15, 0.15, 11.4, 11.5, 11.6], "r²SCAN+rVV10": [0.21, 0.21, 10.8, 11.0, 11.1], "optB88-vdW": [0.19, 0.19, 11.0, 11.1, 11.2], "RPBE": [-0.11, 0.0, 13.0, 13.1, 13.1], "log10_prefactor": 12.9}, {"step": "2 H* → H2*, with no saddle by assumption", "times": "2", "note": "Many starts of H2* fell apart as they relaxed on the learned potential PET-MAD, so the simulation lets it split and rejoin with no saddle, beside any path that has one. DFT didn't test that.", "reaction_energy_eV": {"rev-vdW-DF2": 0.86, "r²SCAN+rVV10": 1.13, "optB88-vdW": 0.69, "RPBE": 0.65}}, {"step": "H2* → H2(g)", "times": "2", "rev-vdW-DF2": [0.06, 0.06, 11.6, 11.6, 11.5], "r²SCAN+rVV10": [0.08, 0.08, 11.4, 11.4, 11.3], "optB88-vdW": [0.07, 0.07, 11.5, 11.5, 11.4], "RPBE": [-0.04, 0.0, 12.7, 12.4, 12.3], "log10_prefactor": 12.1}, {"step": "Pt* → Pt(s)", "reaction_energy_eV": {"rev-vdW-DF2": -1.16, "r²SCAN+rVV10": -1.13, "optB88-vdW": -1.11, "RPBE": -1.03}}]}, {"dose": "chd", "sum": "4 chd(g) + cyclo[C(CH2)CHCHCHCH]* + 2 CH* → MeCpH(g) + 4 C6H6(g) + 2 CH4(g)", "steps": [{"step": "chd(g) → chd*", "times": "4", "rev-vdW-DF2": [-2.43, 0.0, 5.0, 4.9, 4.9], "r²SCAN+rVV10": [-2.92, 0.0, 5.0, 4.9, 4.9], "optB88-vdW": [-2.32, 0.0, 5.0, 4.9, 4.9], "RPBE": [-0.74, 0.0, 5.0, 4.9, 4.6]}, {"step": "chd* → cyclo[CH2CHCHCHCHCH]* + H*", "times": "4", "rev-vdW-DF2": [-0.36, 7.3, 8.3, 9.0], "r²SCAN+rVV10": [-0.49, 0.6, 7.7, 8.7, 9.3], "optB88-vdW": [-0.24, 0.75, 6.2, 7.4, 8.2], "RPBE": [-0.14, 0.81, 5.5, 6.8, 7.7], "bonds_at_the_saddle": "C–H 1.53 Å", "log10_prefactor": 13.9}, {"step": "cyclo[CH2CHCHCHCHCH]* → C6H6* + H*", "times": "4", "rev-vdW-DF2": [-0.38, 0.7, 7.2, 8.3, 9.2], "r²SCAN+rVV10": [-0.52, 0.65, 7.7, 8.8, 9.5], "optB88-vdW": [-0.26, 0.81, 6.1, 7.4, 8.4], "RPBE": [-0.22, 0.82, 5.9, 7.3, 8.2], "bonds_at_the_saddle": "C–H 1.56 Å", "log10_prefactor": 14.5}, {"step": "cyclo[C(CH2)CHCHCHCH]* + H* → (MeCp)*", "rev-vdW-DF2": [0.33, 1.09, 1.7, 3.8, 5.2], "r²SCAN+rVV10": [0.47, 1.2, 0.5, 2.8, 4.4], "optB88-vdW": [0.24, 1.1, 1.6, 3.7, 5.2], "RPBE": [0.11, 1.06, 2.0, 4.1, 5.5], "bonds_at_the_saddle": "C–H 1.46 Å", "log10_prefactor": 13.4}, {"step": "(MeCp)* + H* → MeCpH*", "rev-vdW-DF2": [0.16, 0.86, 4.6, 6.2, 7.3], "r²SCAN+rVV10": [0.29, 1.03, 2.7, 4.6, 6.0], "optB88-vdW": [0.04, 0.75, 5.8, 7.1, 8.1], "RPBE": [0.02, 0.72, 6.1, 7.4, 8.4], "bonds_at_the_saddle": "C–H 1.54 Å", "log10_prefactor": 13.7}, {"step": "MeCpH* → MeCpH(g)", "rev-vdW-DF2": [2.42, 2.42, -5.9, -1.6, 1.4], "r²SCAN+rVV10": [2.9, 2.9, -11.1, -5.8, -2.2], "optB88-vdW": [2.32, 2.32, -4.9, -0.7, 2.2], "RPBE": [0.7, 0.7, 12.3, 13.1, 13.1], "log10_prefactor": 19.7}, {"step": "C6H6* → C6H6(g)", "times": "4", "rev-vdW-DF2": [2.06, 2.06, -3.5, 0.2, 2.8], "r²SCAN+rVV10": [2.58, 2.58, -9.1, -4.4, -1.1], "optB88-vdW": [1.83, 1.83, -1.1, 2.2, 4.5], "RPBE": [0.23, 0.23, 13.0, 13.1, 13.1], "log10_prefactor": 18.3}, {"step": "CH* + H* → CH2*", "times": "2", "rev-vdW-DF2": [0.62, 0.79, 4.3, 5.8, 6.9], "r²SCAN+rVV10": [0.77, 0.85, 3.5, 5.3, 6.5], "optB88-vdW": [0.5, 0.79, 4.3, 5.9, 6.9], "RPBE": [0.52, 0.79, 4.3, 5.8, 6.9], "bonds_at_the_saddle": "C–H 1.35 Å", "log10_prefactor": 12.8}, {"step": "CH2* + H* → CH3*", "times": "2", "rev-vdW-DF2": [-0.09, 0.61, 6.2, 7.5, 8.3], "r²SCAN+rVV10": [0.02, 0.65, 5.7, 7.0, 8.0], "optB88-vdW": [-0.22, 0.61, 6.2, 7.5, 8.3], "RPBE": [-0.28, 0.6, 6.3, 7.5, 8.4], "bonds_at_the_saddle": "C–H 1.54 Å", "log10_prefactor": 12.8}, {"step": "CH3* + H* → CH4*", "times": "2", "rev-vdW-DF2": [0.12, 0.78, 4.8, 6.3, 7.3], "r²SCAN+rVV10": [0.29, 0.86, 3.9, 5.6, 6.8], "optB88-vdW": [0.03, 0.81, 4.5, 6.1, 7.2], "RPBE": [-0.21, 0.77, 4.9, 6.4, 7.5], "bonds_at_the_saddle": "C–H 1.48 Å", "log10_prefactor": 13.2}, {"step": "CH4* → CH4(g)", "times": "2", "values": "as above"}]}]}, "competing_reactions": {"fastest_steps_of_each_reactant_and_ligand": {"Pt(MeCp)(CH3)3*": [{"step": "Pt(MeCp)(CH3)3* → Pt(CH3)3* + (MeCp)*", "values": "as above"}, {"step": "Pt(MeCp)(CH3)3* + H* → Pt(CH3)3* + MeCpH*", "note": "Its top isn't a converged saddle, but is held where a learned potential's was.", "rev-vdW-DF2": [-2.1, 5.7, 7.1, 8.0], "r²SCAN+rVV10": [-2.27, 0.72, 6.2, 7.4, 8.3], "optB88-vdW": [-2.15, 0.8, 5.3, 6.7, 7.7], "RPBE": [-1.64, 1.05, 2.6, 4.5, 5.8], "log10_prefactor": 13.8}, {"step": "Pt(MeCp)(CH3)3* → Pt(cyclo[C(CH2)CHCHCHCH])(CH3)3* + H*", "rev-vdW-DF2": [-1.36, 0.82, 5.7, 7.0, 8.0], "r²SCAN+rVV10": [-1.67, 0.84, 5.5, 6.9, 7.9], "optB88-vdW": [-1.22, 0.84, 5.5, 6.9, 7.8], "RPBE": [-0.23, 0.97, 4.1, 5.7, 6.9], "bonds_at_the_saddle": "C–H 1.68 Å", "log10_prefactor": 14.3}, {"step": "Pt(MeCp)(CH3)3* → Pt(MeCp)(CH3)3(g)", "rev-vdW-DF2": [1.46, 1.46, 3.3, 6.0, 7.8], "r²SCAN+rVV10": [1.87, 1.87, -0.9, 2.5, 4.8], "optB88-vdW": [1.49, 1.49, 3.1, 5.8, 7.6], "RPBE": [-0.25, 0.0, 13.0, 13.1, 13.1], "log10_prefactor": 18.9}], "chd*": [{"step": "chd* → cyclo[CH2CHCHCHCHCH]* + H*", "values": "as above"}, {"step": "chd* → chd(g)", "rev-vdW-DF2": [2.43, 2.43, -6.7, -2.3, 0.8], "r²SCAN+rVV10": [2.92, 2.92, -11.9, -6.6, -2.9], "optB88-vdW": [2.32, 2.32, -5.5, -1.3, 1.6], "RPBE": [0.74, 0.74, 11.3, 12.6, 13.1], "log10_prefactor": 19.1}], "CH3*": [{"step": "CH3* → CH2* + H*", "values": "as above"}, {"step": "CH3* → CH3(g)", "rev-vdW-DF2": [2.28, 2.28, -7.2, -3.2, -0.5], "r²SCAN+rVV10": [2.24, 2.24, -6.8, -2.9, -0.2], "optB88-vdW": [2.25, 2.25, -6.9, -3.0, -0.3], "RPBE": [1.75, 1.75, -1.6, 1.4, 3.5], "log10_prefactor": 16.8}], "(MeCp)*": [{"step": "(MeCp)* → cyclo[C(CH2)CHCHCHCH]* + H*", "values": "as above"}]}, "the_precursor_alone": {"about": "One dose and purge of the precursor on the clean face at 400 °C, in rev-vdW-DF2's simulation.", "gases_given_off_less_taken_up_per_nm2": {"H2(g)": 12, "Pt(MeCp)(CH3)3(g)": -2.4, "CH4(g)": 0.35, "cyclo[C(CH2)CHCHCHCH](g)": 0.07}, "left_on_each_nm2": {"CCHCHCHC*": 3.4, "CCHCHC*": 1.1}, "one_of_its_routes": "Pt(MeCp)(CH3)3(g) → Pt(s) + CCHCHCHC* + CCHCHC* + 11/2 H2(g)", "steps": [{"step": "Pt(MeCp)(CH3)3(g) → Pt(MeCp)(CH3)3*", "values": "as above"}, {"step": "Pt(MeCp)(CH3)3* → Pt(CH3)3* + (MeCp)*", "values": "as above"}, {"step": "(MeCp)* → cyclo[C(CH2)CHCHCHCH]* + H*", "values": "as above"}, {"step": "cyclo[C(CH2)CHCHCHCH]* → cyclo[C(CH2)CCHCHCH]* + H*", "rev-vdW-DF2": [0.83, 1.46, -1.2, 1.3, 3.0], "r²SCAN+rVV10": [0.72, 1.42, -0.8, 1.6, 3.3], "optB88-vdW": [0.95, 1.58, -2.5, 0.2, 2.1], "RPBE": [0.94, 1.59, -2.6, 0.1, 2.0], "bonds_at_the_saddle": "C–H 1.69 Å", "log10_prefactor": 14.1}, {"step": "cyclo[C(CH2)CCHCHCH]* → cyclo[C(CH)CCHCHCH]* + H*", "rev-vdW-DF2": [0.31, 0.97, 4.6, 6.2, 7.4], "r²SCAN+rVV10": [0.28, 1.0, 4.3, 5.9, 7.1], "optB88-vdW": [0.33, 0.98, 4.4, 6.1, 7.2], "RPBE": [0.2, 0.88, 5.6, 7.0, 8.0], "bonds_at_the_saddle": "C–H 1.54 Å", "log10_prefactor": 14.7}, {"step": "cyclo[C(CH)CCHCHCH]* → CHCCHCHCHC*", "rev-vdW-DF2": [-0.51, 0.99, 3.4, 5.2, 6.5], "r²SCAN+rVV10": [-0.51, 1.03, 3.0, 4.9, 6.2], "optB88-vdW": [-0.55, 1.01, 3.2, 5.0, 6.3], "RPBE": [-0.69, 0.97, 3.6, 5.4, 6.6], "bonds_at_the_saddle": "C–C 2.02 Å", "log10_prefactor": 13.9}, {"step": "CHCCHCHCHC* → CCHCHCHC* + CH*", "rev-vdW-DF2": [-0.51, 1.11, 1.9, 3.9, 5.3], "r²SCAN+rVV10": [-0.69, 1.06, 2.4, 4.3, 5.6], "optB88-vdW": [-0.43, 1.19, 1.0, 3.2, 4.7], "RPBE": [-0.38, 1.2, 0.9, 3.1, 4.6], "bonds_at_the_saddle": "C–C 1.91 Å", "log10_prefactor": 13.6}, {"step": "Pt(CH3)3* → Pt(CH3)2* + CH3*", "values": "as above"}, {"step": "Pt(CH3)2* → Pt(CH3)* + CH3*", "values": "as above"}, {"step": "Pt(CH3)* → Pt* + CH3*", "note": "Its lowest proposed path had no saddle. Any further barrier is the height of a pose on that path over the lowest one.", "rev-vdW-DF2": [0.22, 5.6, 6.7, 7.5], "r²SCAN+rVV10": [0.2, 5.6, 6.8, 7.6], "optB88-vdW": [0.18, 5.6, 6.8, 7.5], "RPBE": [0.38, 0.86, 3.3, 4.8, 5.9], "log10_prefactor": 12.4}, {"step": "CH3* → CH2* + H*", "times": "3", "values": "as above"}, {"step": "CH2* → CH* + H*", "times": "3", "values": "as above"}, {"step": "CH* → C* + H*", "times": "3", "rev-vdW-DF2": [0.46, 1.2, 1.6, 3.6, 5.1], "r²SCAN+rVV10": [0.29, 1.1, 2.6, 4.5, 5.8], "optB88-vdW": [0.55, 1.3, 0.5, 2.8, 4.4], "RPBE": [0.61, 1.36, -0.1, 2.2, 3.9], "bonds_at_the_saddle": "C–H 1.54 Å", "log10_prefactor": 14.2}, {"step": "CH* + C* → CHC*", "rev-vdW-DF2": [0.85, 1.52, -3.2, -0.4, 1.6], "r²SCAN+rVV10": [1.0, 1.57, -3.8, -0.9, 1.2], "optB88-vdW": [0.84, 1.59, -4.0, -1.1, 1.0], "RPBE": [0.84, 1.65, -4.6, -1.5, 0.6], "bonds_at_the_saddle": "C–C 1.52 Å", "log10_prefactor": 13.0}, {"step": "CHC* + H* → C2H2*", "rev-vdW-DF2": [-0.66, 5.6, 6.9, 7.7], "r²SCAN+rVV10": [-0.5, 0.74, 4.6, 6.0, 7.0], "optB88-vdW": [-0.78, 0.61, 5.9, 7.1, 8.0], "RPBE": [-0.79, 0.6, 6.1, 7.2, 8.0], "bonds_at_the_saddle": "C–H 1.58 Å", "log10_prefactor": 12.5}, {"step": "C2H2* + C* → CHCHC*", "rev-vdW-DF2": [0.11, 1.41, -1.6, 1.0, 2.8], "r²SCAN+rVV10": [0.22, 1.59, -3.5, -0.6, 1.5], "optB88-vdW": [0.08, 1.36, -1.1, 1.4, 3.2], "RPBE": [0.05, 1.35, -0.9, 1.5, 3.3], "bonds_at_the_saddle": "C–C 2.11 Å", "log10_prefactor": 13.4}, {"step": "CHCHC* + C* → CCHCHC*", "rev-vdW-DF2": [-0.48, 1.35, -1.1, 1.4, 3.2], "r²SCAN+rVV10": [-0.31, 1.56, -3.3, -0.5, 1.5], "optB88-vdW": [-0.5, 1.33, -0.9, 1.5, 3.3], "RPBE": [-0.54, 1.31, -0.7, 1.7, 3.4], "bonds_at_the_saddle": "C–C 2.19 Å", "log10_prefactor": 13.3}, {"step": "2 H* → H2*, with no saddle by assumption", "times": "11/2", "values": "as above"}, {"step": "H2* → H2(g)", "times": "11/2", "values": "as above"}, {"step": "Pt* → Pt(s)", "values": "as above"}]}, "by_thermodynamics": {"about": "Each reactant's most favourable overall reaction by itself or with the film, whatever its rate, among the calculated solids and this network's gases, by rev-vdW-DF2's free energy at 300 °C.", "Pt(MeCp)(CH3)3": {"reaction": "Pt(MeCp)(CH3)3(g) → Pt(s) + 5 C(s) + 4 CH4(g)", "electronic energy, and free energy at 200, 300 and 400 °C with each gas at 1 bar, in eV": {"rev-vdW-DF2": [-4.86, -6.52, -6.84, -7.13], "r²SCAN+rVV10": [-4.99, -6.66, -6.97, -7.27], "optB88-vdW": [-4.93, -6.59, -6.9, -7.2], "RPBE": [-4.33, -6.0, -6.31, -6.61]}, "agreement": "The functionals agree on the sign at 300 °C, where they differ by up to 0.66 eV, or 10% of its mean size."}, "chd": {"reaction": "chd(g) → 4 C(s) + 2 CH4(g)", "electronic energy, and free energy at 200, 300 and 400 °C with each gas at 1 bar, in eV": {"rev-vdW-DF2": [-2.61, -3.19, -3.29, -3.38], "r²SCAN+rVV10": [-2.76, -3.33, -3.44, -3.53], "optB88-vdW": [-2.65, -3.22, -3.32, -3.42], "RPBE": [-2.14, -2.71, -2.81, -2.91]}, "agreement": "The functionals agree on the sign at 300 °C, where they differ by up to 0.63 eV, or 20% of its mean size."}}, "decomposition_in_the_gas": {"method": "Single points in Gaussian bases in our DFT code, on PBE0-D3(BJ) structures, for the single steps that a search with the learned potential OrbMol-v2 found likeliest. Saddles have transition-state theory's rates, and bonds that break without one a ceiling, from rejoining at every collision. The rates are for 10 Pa of the vapour in 100 Pa of N2, and are forward ones alone, so less is lost where the products rejoin. Surfaces, chains and routes of several steps aren't counted, and can be far faster. Against 5 measured rates of silanes' and aluminium alkyls' eliminations at high pressure, the rates were off by a mean factor of 18.1 in ωB97M-V, 19.8 in PBE0-D3(BJ) and 86.0 in r²SCAN-D4. As free-energy barriers, in ωB97M-V, 8 differences between them of over 0.2 eV (0.68 on average) were 29% off, and 100% had the right sign. So ωB97M-V missed our pass mark (tenfold, with differences under 50% off and 85% right in sign). No transition metal's rate was checked, nor the slowing at low pressure. These rates aren't in the simulation.", "Pt(MeCp)(CH3)3": {"fastest_at_400_°C": "Pt(MeCp)(CH3)3 → Pt(MeCp)(CH3)2 + CH3", "doubts": ["The total lacks Pt(MeCp)(CH3)3 → Pt(MeCp)(CH2)(CH3) + CH4, which has no rate but may be faster."], "log10 of a ceiling on the calculated channels' forward rate per second at 200, 300 and 400 °C": {"ωB97M-V": [-5.0, -0.8, 2.1], "PBE0-D3(BJ)": [-4.4, -0.4, 2.5], "r²SCAN-D4": [-3.2, 0.7, 3.4], "ωB97M(2)": [-6.5, -2.1, 1.0], "CCSD(T)": [-6.0, -1.7, 1.4]}}, "chd": {"fastest_at_400_°C": "chd → cyclo[CH2CHCHCHCHCH] + H", "doubts": ["A molecule with a ring or a multiple bond often falls apart fastest by a shift of hydrogen, a retro-ene step or its ring's opening, which the total lacks."], "log10 of a ceiling on the calculated channels' forward rate per second at 200, 300 and 400 °C": {"ωB97M-V": [-17.9, -11.9, -7.6], "PBE0-D3(BJ)": [-15.8, -10.2, -6.2], "r²SCAN-D4": [-14.8, -9.3, -5.4], "ωB97M(2)": [-18.4, -12.3, -7.9], "CCSD(T)": [-18.5, -12.3, -8.0]}}}}, "simulated_growth": {"about": "Simulated every 25 °C. Growth is the metal's atoms a nm² in the last cycle, and counts from 0.15. It's unlimited, as in chemical vapour deposition, if it's over 30 or if a dose of the precursor by itself still deposits over a quarter as much after 200 to 1,900 s of it, on the shared steps, which lack any traps or routes that this cycle's add. That deposit may then still be changing, by tenfold or more. What one reactant deposits otherwise is named at about that share, and etching is a net loss of the metal. Such rates assume an endless supply of gas. Self-limited growth needn't be saturated, since the cycle may clear the residues that stop a reactant by itself. A window is where growth is self-limited, the metal's share of the deposit is within 9 at.% of the film's, the precursor doesn't go on depositing with its residues, and no foreign solid is named. One is named only if it's favoured at the end of every dose (in unlimited growth, of the precursor's), among the elements and the incomplete set of compounds, nearly all binary, that were calculated. The face also has to hold over one atom a nm² of each of its foreign elements, even if only in whole ligands, so a solid may be favoured within a window too. Of several, the one that gains most for each of its atoms is named, though another may be more stable. All four functionals put every checked deposition from a halide, a carbonyl or RuO4 too far uphill, by about half of its enthalpy's mean size, so a lack of growth, or etching, may be false even where they agree.", "doubt": "The precursor's carbon has no sink in the model's main runs, so any that stays shuts the face, and limits the growth by assumption. A lack of deposition by the precursor alone, or a window's upper end, is therefore no sign that it's stable. In the other limit, if its carbon can also become graphite with no barrier, which may be too easy, the precursor alone first goes on depositing at 425 °C in rev-vdW-DF2. Only bare C atoms and chains become graphite, so any other fragments can jam the face, and delay that by over 100 K. ", "rev-vdW-DF2": {"outcomes": {"50 to 125 °C": "no growth of Pt, with solid C favoured", "150 °C": "self-limited growth, with solid C favoured", "175 to 650 °C": "no growth of Pt, with solid C favoured"}, "°C": [100, 150, 200, 250, 300, 350, 400], "Pt in a cycle": [0.0066, 0.15, 0, 0, 0, 0, 0], "Pt from the precursor alone, with no sink for its carbon": [0, 0.0052, 0, 0, 0, 0, 0], "Pt from the precursor alone, if its residues can form solids, and its carbon graphite, with no barrier": [0.006, 0.0087, 0, 0, 0, 0, 0.029], "still_changing_in_the_last_cycle": "150 to 175 °C", "earlier_cycles_that_did_grow_where_the_last_doesn't,_if_ten_or_more": {"175 °C": 35}, "C left in broken ligands by its first dose": [10, 10, 12, 17, 20, 20, 21], "at_125_°C_where_the_cycles_give_no_growth": {"left_on_each_nm2": {"cyclo[C(CH2)CHCHCHCH]*": 2.2, "CCHCHCHC*": 0.29}, "most_limiting_step": "(MeCp)* + H* → MeCpH*, in the dose and purge of chd. Its barrier on the bare face is 0.86 eV. Made ten times faster both ways, it raises the growth a few cycles later from 0.053 to 0.51, the most of 23 tried that pile up no residue. Over the last 20 of 200 more cycles the mean growth is 0.4 with that haste, and 0.043 without."}}, "r²SCAN+rVV10": {"outcomes": {"50 °C": "no growth of Pt, with solid C favoured", "75 °C": "no growth of Pt", "100 to 125 °C": "no growth of Pt, with solid C favoured", "150 to 175 °C": "no growth of Pt", "200 to 650 °C": "no growth of Pt, with solid C favoured"}, "°C": [100, 150, 200, 250, 300, 350, 400], "Pt in a cycle": [0, 0.035, 0, 0, 0, 0, 0], "Pt from the precursor alone, with no sink for its carbon": [0, 0, 0, 0, 0, 0, 0], "Pt from the precursor alone, if its residues can form solids, and its carbon graphite, with no barrier": [0.011, 0.0058, 0, 0, 0, 0, 0], "still_changing_in_the_last_cycle": "175 °C", "earlier_cycles_that_did_grow_where_the_last_doesn't,_if_ten_or_more": {"175 °C": 19}, "C left in broken ligands by its first dose": [11, 11, 13, 16, 20, 20, 20], "at_400_°C_where_the_cycles_give_no_growth": {"left_on_each_nm2": {"CCHCHCHC*": 3.4, "CCHCHC*": 1.1}, "most_limiting_step": "The face is still slowly filling with C, of which the doses remove less than they bring."}}, "optB88-vdW": {"outcomes": {"50 to 125 °C": "no growth of Pt, with solid C favoured", "150 °C": "self-limited growth, with solid C favoured", "175 to 575 °C": "no growth of Pt, with solid C favoured", "600 to 625 °C": "self-limited growth, with solid C favoured", "650 °C": "unlimited growth, with solid C favoured"}, "°C": [100, 150, 200, 250, 300, 350, 400], "Pt in a cycle": [0.033, 0.2, 0, 0, 0, 0, 0], "Pt from the precursor alone, with no sink for its carbon": [0.0076, 0.014, 0, 0, 0, 0, 0], "Pt from the precursor alone, if its residues can form solids, and its carbon graphite, with no barrier": [0.0076, 0.015, 0.0089, 0.044, 0.026, 0.029, 1.4], "still_changing_in_the_last_cycle": "150 to 175 °C", "earlier_cycles_that_did_grow_where_the_last_doesn't,_if_ten_or_more": {"175 °C": 47, "200 °C": 22, "225 °C": 11}, "C left in broken ligands by its first dose": [10, 11, 13, 14, 20, 21, 22], "at_125_°C_where_the_cycles_give_no_growth": {"left_on_each_nm2": {"cyclo[C(CH2)CHCHCHCH]*": 2.0, "CH2C*": 0.33, "CCHCHC*": 0.1, "CH3C*": 0.057}, "most_limiting_step": "cyclo[C(CH2)CHCHCHCH]* → cyclo[C(CH2)CHCHCHCH](g), in the dose and purge of chd. Its barrier on the bare face is 3.15 eV. Made ten times faster both ways, it raises the growth a few cycles later from 0.12 to 0.28, the most of 24 tried that pile up no residue. Over the last 20 of 200 more cycles the mean growth is 0.27 with that haste, and 0.11 without."}}, "RPBE": {"outcomes": {"50 to 650 °C": "no growth of Pt"}, "°C": [100, 150, 200, 250, 300, 350, 400], "Pt in a cycle": [0, 0, 0, 0, 0, 0, 0], "Pt from the precursor alone, with no sink for its carbon": [0, 0, 0, 0, 0, 0, 0], "Pt from the precursor alone, if its residues can form solids, and its carbon graphite, with no barrier": [0, 0, 0, 0, 0, 0, 0], "C left in broken ligands by its first dose": [0, 0, 0, 0, 0, 0, 0], "at_400_°C_where_the_cycles_give_no_growth": {"left_on_each_nm2": {}, "most_limiting_step": "Pt(MeCp)(CH3)3* → Pt(MeCp)(CH3)2* + CH3*, in the dose and purge of Pt(MeCp)(CH3)3. Its barrier on the bare face is 0.32 eV. Made ten times faster both ways, it raises the growth a few cycles later from 8.3e-07 to 7.7e-06, the most of 20 tried that pile up no residue. Over the last 20 of 200 more cycles the mean growth is 7.7e-06 with that haste, and 8.3e-07 without."}}, "rev-vdW-DF2, if every adsorbate crowds every other": {"50 to 650 °C": "no growth of Pt, with solid C favoured"}}, "one_simulated_cycle": {"about": "Cycle 100 of rev-vdW-DF2's simulation at 150 °C, on each nm². Only the largest amounts are given.", "doses": [{"dose": "Pt(MeCp)(CH3)3", "gases_given_off_less_taken_up": {"H2(g)": 0.39, "Pt(MeCp)(CH3)3(g)": -0.15, "CH4(g)": 0.11, "C6H6(g)": 0.051}, "left_after_its_purge": {"CCHCHCHC*": 1.6, "CCHCHC*": 1.1, "cyclo[C(CH2)CHCHCHCH]*": 0.8, "CH*": 0.3}}, {"dose": "chd", "gases_given_off_less_taken_up": {"chd(g)": -1800000, "C6H6(g)": 1800000, "H2(g)": 1800000, "CH4(g)": 0.3, "cyclo[CH2CH2CH2CH2CHCH](g)": 0.23, "MeCpH(g)": 0.15, "C2H4(g)": 0.019}, "left_after_its_purge": {"CCHCHCHC*": 1.6, "CCHCHC*": 1.1, "cyclo[C(CH2)CHCHCHCH]*": 0.65}}], "atoms_still_piling_up_in_each_cycle": {"C": 0.038, "H": 0.0066}}, "simulated_window_up_to_400_°C": {"rev-vdW-DF2": "none", "r²SCAN+rVV10": "none", "optB88-vdW": "none", "RPBE": "none", "agreement": "No functional has one.", "rev-vdW-DF2, if every adsorbate crowds every other": "none", "self-limited growth, without the window's other conditions": {"rev-vdW-DF2": "150 °C", "r²SCAN+rVV10": "none", "optB88-vdW": "150 °C", "RPBE": "none"}}}